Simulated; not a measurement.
{"formula": "Ba2CaAmO6", "space_group": "P2_1/c", "property": "magnetic ground state among collinear orders", "method": {"name": "r²SCAN", "program": "dft", "known_error": "On compounds of Ce, Yb and the actinides in our tests, it told rightly whether a magnet has a net moment or is an antiferromagnet in 29 of 41, and gave moments to 30 of 43 that have no magnetic order."}, "notes": ["The moments are spins alone, and a site's is that within a sphere whose radius is about 0.4 of its atom's shortest bond.", "A label such as O1 counts that element's sites, in the structure's order.", "The values with spin–orbit coupling rest on a further run, with no atom moved and the spins started along c. All the others leave it out.", "Nearly all the compounds of Am from which the hull is built are copies of like elements' compounds, so a missing competing phase is likelier than usual.", "A partly filled 5f shell has several states in r²SCAN, and a calculation can end in one that is up to 0.1 eV per atom above the lowest, with another gap and another ranking of the magnetic orders. In our tests against measurement, r²SCAN bound trivalent americium too weakly, by about 0.8 eV for each Am atom, and tetravalent by 0.4. So it can make americium divalent where it really isn't.", "The moments on americium are the spins alone, without the orbital moment, which opposes the spin and is usually as large or larger. The real moments on americium, and their order, may be quite different, or they may vanish.", "r²SCAN puts the filled 5f levels of americium too high and the empty ones too low, so the real gap may be much wider than r²SCAN's, as it was by 1.5 to 2 eV in our tests of three dioxides."], "caution": "Some of these results are doubtful; see the notes after them.", "structure": {"cell": {"a": 6.121, "b": 6.069, "c": 10.572, "beta": 125.16}, "sites": [["Ba", "4e", 0.2519, 0.0171, 0.75], ["Ca", "2a", 0, 0, 0], ["Am", "2d", 0.5, 0, 0.5], ["O", "4e", 0.1987, 0.01, 0.2626], ["O", "4e", 0.277, 0.7128, 0.0325], ["O", "4e", 0.3229, 0.2408, 0.0341]], "relaxed_in": "r²SCAN", "starting_structure": "a guess, made by putting other elements into another crystal's structure, with its cell estimated from like compounds, by learned potentials and a fit to DFT's volumes"}, "values": {"magnetic_order": "ferromagnetic", "kind_of_order_is_decided_in_this_method": false, "net_moment_μB_per_formula_unit": 3.0, "magnetisation_T": 0.22, "site_moments_μB": {"Am": 3.2, "O1": -0.08, "O2": -0.13, "O3": -0.12}, "with_spin_orbit": {"sizes_of_spin_moments_μB": {"Am": 2.93}, "net_spin_moment_μB_per_formula_unit": 2.87}, "without_it_on_the_same_k_points": {"sizes_of_spin_moments_μB": {"Am": 3.2}, "net_spin_moment_μB_per_formula_unit": 3.0}, "list_of_orders": [{"order": "spins opposed in none of the Am–Am pairs at 6.07 Å, none at 6.10 Å and all at 6.11 Å", "energy_meV_per_magnetic_atom": -0.1}, {"order": "parallel spins", "energy_meV_per_magnetic_atom": 0}, {"order": "spins opposed in none of the Am–Am pairs at 6.07 Å, half at 6.10 Å and 2/3 at 6.11 Å", "energy_meV_per_magnetic_atom": 1.4}, {"order": "spins opposed in all of the Am–Am pairs at 6.07 Å, half at 6.10 Å and 1/3 at 6.11 Å", "energy_meV_per_magnetic_atom": 1.6}]}, "ground_state": {"method": "r²SCAN", "program": "dft", "energy_above_hull_meV_per_atom": 0}, "notes_on_the_results": {"notes": ["By their coarse meshes of k-points, the list's energies can be several meV off.", "The magnetic order is undecided, since the lowest states are too close to rank with confidence. One of them has opposed spins and no net moment, and the values are for another.", "This is the lowest state found from eight collinear starts. The list's distances and energies, per Am, are from rougher runs with fewer k-points, on the structure relaxed from parallel spins. With the full k-points, and relaxed only where that promised a gain, the best other state lies 0.2 meV per Am higher. The gap depends on the order: in r²SCAN and on the same k-points, another state, with opposed spins and no net moment, has a gap that is 0.08 eV wider. The list leaves out further states, from +1.6 up."]}}